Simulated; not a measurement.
{"formula": "Rh2Pt6Zn", "space_group": "P4_2/mnm", "property": "optical response and colour of a metal", "method": {"name": "r²SCAN", "program": "dft", "known_error": "In our tests on 21 metals, its reflectance near 633 nm missed the measured one by 4 percentage points in the median, but by 19 to 28 in copper, TiN and AuAl₂, and in an earlier test by 38 in VN."}, "notes": ["The spectrum is that of independent particles, without local fields or spin–orbit coupling. The free electrons' damping isn't calculated, but taken as 0.1 eV. The transitions between bands are smeared by 0.1 eV, and their lifetimes, which would smooth peaks and dips, are left out.", "A reflectance is a flat surface's at normal incidence, and the colour is that of its mirror reflection in daylight. They and ε are means over polarisations. The film is free-standing and has that mean ε, and the sunlight is AM1.5G. The sphere is far smaller than the wavelength, and a value for a range is a mean over photon energy.", "The lowest plasmon is taken as the first energy at which ε₁ rises through zero with an ε₂ under 2, or under 5 if that zero is sharp."], "structure": {"cell": {"a": 8.26, "c": 3.884}, "sites": [["Rh", "4f", 0.3347, 0.3347, 0], ["Pt", "4g", 0.3385, 0.6615, 0], ["Pt", "8i", 0.0007, 0.3276, 0], ["Zn", "2a", 0, 0, 0]], "relaxed_in": "r²SCAN", "starting_structure": "a calculated one from the Alexandria database"}, "values": {"unscreened_plasma_energy_of_free_electrons_eV": 5.16, "polarisation_of_plasmon_and_onset": "none, as they are those of the mean ε", "lowest_plasmon_eV": null, "interband_onset_eV": null, "reflectance_percent": {"450 nm": 68, "550 nm": 73, "633 nm": 74, "650 nm": 74}, "permittivity_at_633_nm": {"ε1": -20, "ε2": 26}, "interband_ε2": {"0.5 eV": 170, "0.75 eV": 88, "1 eV": 60, "1.25 eV": 38, "1.5 eV": 30, "2 eV": 25, "3 eV": 13, "5 eV": 5.2}, "plasmonic_quality_−ε1/ε2_at_633_nm": 0.75, "colour_CIELAB": {"L*": 88, "a*": -1, "b*": 4, "C*": 4}, "sunlight_absorbed_by_an_opaque_piece_percent": 23, "daylight_through_a_10_nm_film_percent": 16, "width_of_hyperbolic_range_eV": 0.0, "absorption_of_a_small_sphere_in_water_um2_per_um3": {"400 to 700 nm": 12, "700 to 1350 nm": 2.5}, "mean_interband_ε2_from_800_to_2500_nm": 67}, "ground_state": {"method": "r²SCAN", "program": "dft", "energy_above_hull_meV_per_atom": 28, "magnetic_order": "none"}, "notes_on_the_results": {"notes": ["The free electrons' plasma energy is 5.16 eV (5.2 across c and 5.1 along c). The mean ε₁ first rises through zero at 6.37 eV, but with an ε₂ of 3.7 that is too damped to count as a plasmon. With such a loss a zero counts only if its width is under a fifth of its energy, and this one's width is 3.14 eV. The mean ε has no plasmon up to 24 eV.", "The mean ε₂ of the transitions between bands is already over 1 at 0.3 eV, the lowest energy that is looked at, so no onset is given.", "At 633 nm, depending on the polarisation, it reflects 72% across c and 77% along c, a contrast of 6 points by the unrounded values.", "The absorption of a small sphere of it in water has no strong, clear peak between 0.5 and 5 eV, but rises to 102 μm² per μm³ by 5 eV. The sphere's plasmon needs ε₁ near −3.5 and a small ε₂."]}, "run_times": {"this_property": ["r²SCAN single point with independent-particle optics (18 atoms, 216 k-points, 320 bands, k·p interpolation between the k-points): 6.2 min on 4 vCPUs (Intel Xeon)."]}}